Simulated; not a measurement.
{"defect": "N in place of O", "place": "2.4 Å from the electrode's outer plane at interface 1", "stack": "amorphous HfO₂ between TiN(001) electrodes", "series": ["N in place of O, in a stack of amorphous HfO₂ between TiN(001) electrodes, by its depth", "Impurities in place of O at interface 1, in a stack of amorphous HfO₂ between TiN(001) electrodes, by the element", "N in place of O at the interface, for amorphous HfO₂ between electrodes, by the electrode"], "model": "The clean cell has 289 atoms and an area of 116 Å², with sides of 10.8 and 10.8 Å. It repeats the electrode and the oxide with no vacuum, so it's a shorted capacitor with two interfaces, whose outer planes of metal are 18.8 Å apart. The electrode is 5 atomic planes of rock-salt TiN(001). It has r²SCAN's lattice. The oxide has its exact formula, with no further oxygen for the electrode. So thin a glass lies partly in layers along the electrodes. The learned potential PET-MAD melted the oxide and cooled it over 19 ps to its bulk's density, with springs that kept the electrode whole and the layers from mixing. r²SCAN took the lowest of 3 such stacks, tried 14 local disturbances on it (none of the last round lowered it by over 0.06 eV), and relaxed its atoms and period. It is one model, and a real interface has many structures. A barrier comes from a straight line through the oxide's inner potentials, extended towards the metal, though in a glass they can bend. ", "method": "Plane-wave PAW DFT, with waves that fade out about a cutoff of 510 eV and end at 561, a shifted 2×2×1 k-mesh and 0.2 eV of Gaussian smearing, extrapolated to none. The meta-GGA r²SCAN relaxed all the atoms. The screened hybrid HSE06, the meta-GGA LAK and the GGA PBEsol are single points on its structures. Each functional's last run had a search for lower electronic states, and a free spin unless a note says otherwise. A hybrid gives the oxide the widest gap of these, and is the least suited to the metal. The learned potential PET-MAD relaxed 14 starts at this site. r²SCAN relaxed 1 of the resulting forms. Before r²SCAN's lowest form was chosen, another learned potential relaxed 64 distortions of the best so far, and r²SCAN relaxed 1 of the new forms that it gave. The lattice is the clean stack's. Every formation energy includes r²SCAN's step to a 4×4×1 mesh, which is −0.04 eV. The oxide's band edges are its bulk's in the same functional, lined up by the potential at its inner atoms. A glass's lie in the tails of its bands. The cell is neutral, so any charge on the defect comes from the electrodes, whose Fermi level sets it. Every value is for this cell's 8.6 × 10¹³ defects per cm², with no correction to a lone defect. Inside the oxide that density favours smaller charges, lowers a positive defect's levels and raises a negative one's. No value has vibrations or temperature.", "known_errors": "Against 10 measured barriers for electrons, in stacks with stoichiometric interfaces, HSE06 was 1.34 eV off on average (42% of their size), mostly too low. That failed our check, as it did no better between like cases than predicting no change. Against 8 measured barriers for electrons, in stacks with oxidised interfaces, HSE06 was 0.80 eV off on average (25% of their size), mostly too low. That failed our check, as it did no better between like cases than predicting no change. A defect's shift of the barrier had the measured sign in 9 of 9 cases in HSE06, as a median over sites, though 7 of those medians were under 0.1 eV. No formation energy or size of a shift was checked. Where this model's barriers differ from a real gate's, a defect inside the oxide can take another charge there, and its energy differs by about its charge times that. In r²SCAN, doubling the cell's area (at one k-point) lowered the formation energies of charged defects inside the oxide by 0.07 to 0.21 eV in HfO₂ (four cases, averaging 3.5% of their mean size) and by 0.4 to 0.5 eV in SiO₂ (three, 23%). It moved two in amorphous Al₂O₃ by −0.1 and +0.7 eV, the second of which had rebuilt the small cell's glass, and two at an interface by up to 0.06 eV. A harder search, from other random starts, agreed within 0.02 eV in 22 of 23 sampled cases, and lowered one O vacancy in a glass by 1.4 eV (23%). Both used only PET-MAD. Further starts from another learned potential lowered 5 of 50 cases by over 0.1 eV, by a median of 0.4 eV (19%) and up to 4.8, and the method says whether this case had those. No search annealed, so a lower form can still be missed, above all in a glass.", "notes": ["In r²SCAN Hf224 has left its site, 5.2 Å from the electrode's outer plane at interface 1, in the amorphous HfO₂, for a place 1.8 Å away and 6.1 Å from the electrode's outer plane at interface 1, in the amorphous HfO₂. So the values are of the defect together with that rearrangement.", "In r²SCAN the bonding also changed over 5 Å from the defect (15 bonds), which is particular to this model, and the bands' shifts include that dipole. Atoms there moved by up to 1.2 Å, so in another cell the energy could differ by half an eV or more.", "The barrier's shift is this form's, and not the defect's in general. In r²SCAN another form, in which no atom has left its site, is 1.53 eV higher, and at this cell's density shifts it by +0.10 eV instead of +0.35.", "In HSE06 the spins of far atoms differ from the clean stack's, which adds noise to that energy."], "conventions": "A formation energy exchanges atoms with N₂ molecules and O₂ molecules. Edges and peaks count from the Fermi level, and the near atoms' places from the defect, with z rising through the oxide from interface 1 to 2. The barrier runs from the Fermi level to the oxide's conduction edge. The bands' shift fades towards a far electrode because the two are shorted. The barrier's shift follows that of the bands back to the nearer interface, and a positive one raises the electrode's effective work function. A peak is one in the density of Kohn–Sham states on the oxide's atoms near the defect, between −5 and +2.8 eV, and isn't a charge transition level. An orbital of both spins that lay wholly on those atoms would count as two states.", "the_site_in_the_clean_stack_in_r²SCAN": [{"atom": "O150", "bonds_angstrom": ["Hf 2.00", "Hf 2.00", "Ti 2.06"], "bader_charge": -1.31}], "electron_barrier_of_the_clean_interface_eV": {"HSE06": 1.32, "LAK": 1.04, "r²SCAN": 1.04, "PBEsol": 0.93}, "shift_of_that_barrier_eV": {"HSE06": 0.4, "LAK": 0.36, "r²SCAN": 0.35, "PBEsol": 0.32}, "agreement_of_the_functionals": {"formation_energy": "the same sign in all, with a spread of 0.14 eV, or 8% of its mean size", "shift_of_the_barrier": "the same sign in all, with a spread of 0.08 eV, or 22% of its mean size"}, "relaxed_structure": {"r²SCAN": {"bonds_angstrom": {"N290": {"Hf281": 2.01, "Hf176": 2.04, "Hf221": 2.21, "Ti117": 2.37}}, "new_bonds_between_host_atoms_angstrom": {"O131–Hf175": 2.23, "O141–Hf224": 2.26, "O145–Hf277": 2.31, "O153–Hf189": 2.28, "O153–Hf224": 2.07, "Hf156–O264": 2.49, "Hf165–O241": 2.1, "Hf167–O236": 2.65, "Hf171–O215": 2.29, "O182–Hf189": 2.32, "Hf190–O223": 2.18, "Hf192–O276": 2.29, "O200–Hf221": 2.13, "O207–Hf219": 2.43, "O223–Hf224": 1.97, "Hf231–O250": 2.28, "Hf252–O280": 2.59}, "broken_bonds_angstrom": {"O148–Hf224": 3.65, "O153–Hf281": 3.83, "Hf156–O248": 3.22, "O163–Hf190": 3.01, "O182–Hf224": 3.7, "Hf189–O215": 3.52, "Hf199–O214": 2.89, "O200–Hf205": 2.99, "O200–Hf234": 3.16, "O201–Hf224": 3.79, "O215–Hf219": 3.41, "Hf221–O223": 3.91, "Hf221–O253": 3.56, "Hf231–O241": 2.95}, "largest_move_of_a_host_atom_angstrom": {"within 5 Å": 1.82, "beyond": 1.2}, "near_atoms_angstrom": {"N290": [0.0, 0.0, 0.0], "Hf281": [0.42, -1.96, -0.17], "Hf176": [-0.39, 2.0, -0.18], "Hf221": [0.15, -0.02, 2.2], "Ti117": [0.11, 0.06, -2.37], "O237": [-0.43, 1.95, 1.92], "O200": [0.92, -1.98, 1.9], "O158": [2.11, 0.51, 2.04], "O193": [-2.38, 1.81, -0.41], "O216": [2.47, -1.72, -0.38], "N112": [0.53, -2.01, -2.32], "O257": [1.74, 2.59, -0.26], "N113": [-1.94, -0.34, -2.45], "O289": [-1.54, -2.78, -0.22], "N107": [-0.27, 2.15, -2.33], "N106": [2.23, 0.51, -2.38], "O153": [-1.61, -0.8, 2.87]}}}, "other_minima_without_the_electronic_search": {"r²SCAN": [{"eV_higher": 1.53, "bonded_to": "two Hf and one Ti"}]}, "electrons": {"HSE06": {"oxide_edges_nearest_the_defect_in_the_clean_stack_eV": {"valence": -4.25, "conduction": 1.31}, "those_edges_as_the_layer_of_defects_shifts_them_eV": {"valence": -4.08, "conduction": 1.47}, "peaks_that_it_adds_in_that_gap": [{"eV": -3.44, "state": "filled", "states_on_the_near_atoms": 1.5, "mostly_on": ["N290"]}], "bader_electrons_gained_by_the_electrode": -0.42, "bader_charges": {"N290": -1.76, "Hf281": 2.51, "Hf176": 2.55, "Hf221": 2.7, "Ti117": 1.84}, "their_changes_from_the_clean_stack": {"Hf281": -0.24, "Hf176": -0.12, "Hf221": 0.02, "Ti117": -0.12}, "spin_on_the_near_atoms_muB": 0.32, "shift_of_the_oxide's_bands_eV_by_distance_from_that_interface": {"4 Å": 0.17, "7 Å": 0.36, "10 Å": 0.37, "12 Å": 0.37, "14 Å": 0.27}}, "LAK": {"oxide_edges_nearest_the_defect_in_the_clean_stack_eV": {"valence": -3.55, "conduction": 1.03}, "those_edges_as_the_layer_of_defects_shifts_them_eV": {"valence": -3.41, "conduction": 1.17}, "peaks_that_it_adds_in_that_gap": [{"eV": -2.94, "state": "filled", "states_on_the_near_atoms": 1.5, "mostly_on": ["N290"]}], "bader_electrons_gained_by_the_electrode": -0.43, "bader_charges": {"N290": -1.79, "Hf281": 2.55, "Hf176": 2.58, "Hf221": 2.72, "Ti117": 1.88}, "their_changes_from_the_clean_stack": {"Hf281": -0.21, "Hf176": -0.11, "Hf221": 0.03, "Ti117": -0.1}, "spin_on_the_near_atoms_muB": 0.0, "shift_of_the_oxide's_bands_eV_by_distance_from_that_interface": {"4 Å": 0.15, "7 Å": 0.34, "10 Å": 0.35, "12 Å": 0.35, "14 Å": 0.27}}, "r²SCAN": {"oxide_edges_nearest_the_defect_in_the_clean_stack_eV": {"valence": -3.41, "conduction": 1.04}, "those_edges_as_the_layer_of_defects_shifts_them_eV": {"valence": -3.26, "conduction": 1.18}, "peaks_that_it_adds_in_that_gap": [{"eV": -2.83, "state": "filled", "states_on_the_near_atoms": 1.5, "mostly_on": ["N290"]}], "bader_electrons_gained_by_the_electrode": -0.4, "bader_charges": {"N290": -1.73, "Hf281": 2.48, "Hf176": 2.52, "Hf221": 2.66, "Ti117": 1.82}, "their_changes_from_the_clean_stack": {"Hf281": -0.23, "Hf176": -0.11, "Hf221": 0.02, "Ti117": -0.1}, "spin_on_the_near_atoms_muB": 0.0, "shift_of_the_oxide's_bands_eV_by_distance_from_that_interface": {"4 Å": 0.14, "7 Å": 0.33, "10 Å": 0.34, "12 Å": 0.34, "14 Å": 0.26}}, "PBEsol": {"oxide_edges_nearest_the_defect_in_the_clean_stack_eV": {"valence": -2.97, "conduction": 0.92}, "those_edges_as_the_layer_of_defects_shifts_them_eV": {"valence": -2.84, "conduction": 1.05}, "peaks_that_it_adds_in_that_gap": [{"eV": -2.53, "state": "filled", "states_on_the_near_atoms": 1.4, "mostly_on": ["N290"]}], "bader_electrons_gained_by_the_electrode": -0.37, "bader_charges": {"N290": -1.63, "Hf281": 2.36, "Hf176": 2.4, "Hf221": 2.54, "Ti117": 1.72}, "their_changes_from_the_clean_stack": {"Hf281": -0.24, "Hf176": -0.12, "Hf221": 0.01, "Ti117": -0.09}, "spin_on_the_near_atoms_muB": 0.0, "shift_of_the_oxide's_bands_eV_by_distance_from_that_interface": {"4 Å": 0.13, "7 Å": 0.3, "10 Å": 0.3, "12 Å": 0.31, "14 Å": 0.24}}}, "run_times": ["search of the defect's forms with the learned potential PET-MAD (289 atoms): 133 s on 16 vCPUs (AMD EPYC).", "relaxation with r²SCAN, 4 runs (289 atoms): 139 to 1,645 s each on 16 vCPUs (AMD EPYC, Intel Xeon).", "single point with r²SCAN, 4 runs (289 atoms): 343 to 1,273 s each on 32 vCPUs (AMD EPYC).", "relaxations with a learned potential, and not DFT (289 atoms): 12 s on one shared H100.", "single point with HSE06, 2 runs (289 atoms): 304 to 357 s each on one H200.", "single point with LAK, 2 runs (289 atoms): 721 to 1,419 s each on 32 vCPUs (AMD EPYC).", "single point with PBEsol, 2 runs (289 atoms): 436 to 875 s each on 32 vCPUs (AMD EPYC)."]}